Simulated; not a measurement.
{"material": "amorphous Sb₂₆Ge₈S₆₆", "nominal_atomic_percent": {"Ge": 8.0, "S": 66.0, "Sb": 26.0}, "how_its_cells_were_made": "A learned potential (a NEP) cooled 6 melts of about 100 atoms (starting temperature 1200 K) at 0.7 K/ps, under 0.3 GPa, and another, PET-MAD, annealed them. VASP, in r²SCAN+rVV10 without spin, then relaxed each glass's atoms and volume at 0 K. The melts were cooled under a load, which was chosen to bring six trial glasses near their measured densities. So fast a quench leaves more disorder than a real glass has, and the composition may really crystallise or unmix.", "cell": "Number 6 of 6. One cell's values scatter about the glass's.", "atoms_in_the_cell": {"Ge": 8, "S": 66, "Sb": 26}, "structure": {"method": "A learned potential's quench, last relaxed in r²SCAN+rVV10 by our DFT code.", "cubic_cell_side_angstrom": 14.213, "positions_angstrom": {"Ge": [[1.46, 5.71, 12.92], [6.22, 10.19, 10.76], [13.96, 8.24, 2.82], [9.26, 6.57, 5.18], [4.71, 11.63, 4.71], [8.18, 0.66, 6.39], [9.41, 4.24, 12.55], [1.98, 13.91, 11.73]], "S": [[1.17, 3.26, 6.64], [6.92, 12.23, 14.19], [8.72, 2.6, 11.23], [11.45, 6.51, 5.09], [1.47, 9.16, 1.76], [0.9, 1.3, 2.33], [1.57, 9.59, 10.0], [6.54, 11.32, 3.46], [5.17, 9.25, 12.45], [8.34, 9.93, 6.24], [9.53, 2.4, 5.97], [5.22, 9.43, 8.88], [13.72, 4.9, 9.59], [5.6, 3.26, 13.83], [3.58, 13.44, 4.09], [0.01, 6.04, 3.14], [4.7, 4.18, 7.02], [3.32, 9.91, 4.61], [2.4, 6.37, 10.98], [8.12, 5.43, 6.7], [12.95, 11.11, 11.77], [11.95, 8.31, 1.91], [0.62, 3.68, 12.69], [8.39, 8.66, 4.65], [9.28, 3.33, 0.36], [13.95, 9.36, 4.77], [11.49, 4.8, 12.05], [2.99, 5.85, 0.33], [10.75, 0.19, 13.37], [8.55, 5.51, 3.35], [12.48, 1.49, 10.53], [6.65, 6.12, 9.56], [12.91, 0.71, 6.22], [6.17, 12.4, 10.77], [3.42, 4.6, 10.7], [0.98, 12.08, 6.59], [8.29, 9.44, 10.35], [5.44, 7.67, 6.34], [12.29, 12.41, 8.74], [12.06, 2.85, 3.45], [5.37, 6.65, 4.61], [8.13, 6.07, 12.37], [7.05, 0.68, 8.32], [4.65, 3.06, 2.68], [12.39, 13.52, 2.14], [6.13, 6.65, 1.1], [8.79, 0.15, 2.17], [10.11, 9.72, 7.31], [3.44, 2.44, 4.23], [3.35, 1.45, 11.6], [9.43, 13.09, 6.29], [0.3, 0.07, 13.13], [1.24, 13.47, 9.68], [1.66, 6.59, 7.35], [9.5, 13.32, 10.54], [6.59, 0.9, 4.83], [9.93, 7.75, 7.77], [5.24, 12.18, 6.78], [8.49, 9.27, 0.09], [3.8, 0.18, 0.48], [13.29, 10.57, 13.72], [13.98, 7.05, 13.39], [3.05, 12.02, 12.21], [13.02, 8.58, 8.07], [12.83, 8.16, 10.08], [11.73, 9.66, 10.95]], "Sb": [[1.54, 13.58, 0.97], [1.28, 11.27, 4.25], [11.58, 3.67, 9.88], [8.53, 1.28, 13.37], [13.88, 5.17, 7.15], [6.46, 13.43, 2.11], [8.5, 6.85, 0.49], [1.57, 2.87, 10.54], [2.92, 11.64, 9.75], [12.82, 1.65, 1.43], [12.72, 12.5, 6.36], [2.81, 4.56, 5.36], [11.78, 5.92, 2.71], [1.23, 9.11, 7.62], [6.17, 9.93, 0.45], [10.31, 12.82, 0.96], [10.98, 0.26, 8.91], [1.07, 9.13, 13.53], [11.0, 0.9, 4.64], [5.17, 5.64, 13.26], [4.46, 6.23, 8.36], [4.6, 0.31, 6.15], [7.86, 12.56, 8.91], [6.77, 4.49, 4.87], [3.38, 2.65, 0.51], [7.36, 8.16, 8.47]]}}, "density": {"method": "The volume that VASP's r²SCAN+rVV10 gave after the learned potential's quench.", "known_error": "It was about 4% under the measured density in 32 chalcogenide glasses and films.", "g_per_cm3": 3.39}, "thermal_conductivity": {"method": "Calculated by the harmonic theory of Allen and Feldman, in r²SCAN+rVV10 without spin, by our plane-wave PAW DFT code. That relaxed the cell's atoms again at its volume, to 0.003 eV/Å, and found its force constants by perturbation theory, at 300 eV and Γ. They were interpolated to 4×4×4 wavevectors. The long-ranged forces of the Born charges are left out in this cell, where the filled and empty levels at that k-point, which may be a defect's, lie within 0.5 eV, and the levels there are smeared by 0.05 eV. A mode's diffusivity sums its couplings to the others by the heat flux, and we gave that sum's delta function a Gaussian's standard deviation of 0.52 meV, which is four spacings of the lower half of the modes. The modes have Bose–Einstein statistics, and the structure is frozen at every temperature. Anharmonicity, the long free paths of sound waves, any electrons' heat and a film's interfaces are left out.", "known_error": "It usually reads low, and it failed its check on changes. For about 35 chalcogenide glasses and films at room temperature, it gave a median of about 0.75 of the measured value, and 0.6 to 1.15 for eight in ten. Most bulk selenides read about 0.7, as did Ge₂Sb₂Te₅, the best-measured film, while one laboratory's films and two Te-rich glasses mostly read high. It followed the changes among bulk Ge–Ga–Se glasses, but among like tellurides it did worse than assuming none. Other temperatures are unchecked, and many such glasses soften or crystallise below 600 K.", "at_300_k_w_per_m_k": 0.171, "along_x_y_and_z_at_300_k_w_per_m_k": [0.18, 0.167, 0.167], "by_temperature_w_per_m_k": {"100 K": 0.142, "150 K": 0.157, "200 K": 0.165, "250 K": 0.169, "300 K": 0.171, "400 K": 0.174, "500 K": 0.175, "600 K": 0.176}}, "run_times": ["r²SCAN+rVV10 relaxation, perturbation theory and Allen–Feldman sums in our DFT code (100 atoms): 521 s on 16 vCPUs (AMD EPYC)."]}